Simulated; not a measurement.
{"formula": "V3W4Mo4", "space_group": "C2/m", "property": "orbital make-up of the electronic states", "method": {"name": "r²SCAN, with Löwdin's projections of the states", "program": "our DFT code", "known_error": "In our tests on 61 crystals, our DFT code and VASP agreed within 0.05 eV on a centre and 1 point on a share nine times in ten, but another choice of orbitals often changes a share by 10 to 60% of itself, and typically moves a centre by 0.1 eV, or by 0.3 for an early metal's d and 0.7 for a metal's p."}, "notes": ["Our DFT code projects the states on free atoms' orbitals, made orthogonal by Löwdin's method, and our own script averages over energy, so counts and shares are approximate.", "A shell's centre is the mean energy of the middle 80% of its filled states, over all its element's atoms, and its marks are the means around their 10% and 90% points. Its count includes its share of the bonds, so a formally empty shell has one too.", "Energies are from the Fermi level, and states are counted down to −17 eV. A shell may have gaps between its marks, so its centre is a mean and needn't be a level. Weight in a distant band can pull a mark far out, and the centre too.", "Densities of states are of both spins, and are converged to about 5%, except beside narrow peaks and in dips. Those at the Fermi level are averaged over about 0.1 eV, so beside a steep edge they take in its tail.", "The rest of the states lies in shells that aren't named, such as most elements' outer s, or in no orbital, as between the atoms. Most metals' empty p shells aren't projected on, so their neighbours' counts and shares take in part of that weight.", "These states are calculated without spin–orbit coupling, which would split W 5d."], "values": {"filled_shells": {"V 3d": {"electrons_per_atom": 3.9, "centre_eV": -1.7, "lower_mark_eV": -3.8, "upper_mark_eV": -0.5}, "W 5d": {"electrons_per_atom": 4.9, "centre_eV": -2.74, "lower_mark_eV": -4.7, "upper_mark_eV": -0.9}, "Mo 4d": {"electrons_per_atom": 5.3, "centre_eV": -2.66, "lower_mark_eV": -4.6, "upper_mark_eV": -1.0}}, "states_at_the_fermi_level_per_eV_per_atom": 0.44, "mean_states_per_eV_per_atom_in_ranges_from_the_fermi_level": {"−1.5 to 0 eV": 1.02, "−0.3 to 0 eV": 0.49, "0 to 0.3 eV": 0.43, "0 to 1.5 eV": 0.66}, "shares_at_the_fermi_level_percent": {"V 3d": 35, "Mo 4d": 24, "W 5d": 23, "the rest": 19}, "states_at_the_fermi_level_per_eV_per_atom_of_its_element": {"V 3d": 0.55, "W 5d": 0.27, "Mo 4d": 0.29}}, "structure": {"cell": {"a": 27.917, "b": 4.385, "c": 2.713, "beta": 93.75}, "sites": [["V", "2a", 0, 0, 0], ["V", "4i", 0.3644, 0, 0.9008], ["W", "4i", 0.09, 0, 0.7249], ["W", "4i", 0.2737, 0, 0.1861], ["Mo", "4i", 0.1803, 0, 0.4534], ["Mo", "4i", 0.4549, 0, 0.6351]], "relaxed_in": "r²SCAN", "starting_structure": "a calculated one from the Alexandria database"}, "ground_state": {"method": "r²SCAN", "program": "our DFT code", "energy_above_hull_meV_per_atom": 16, "magnetic_order": "none"}, "notes_on_the_results": {"notes": ["Within 1.5 eV of the Fermi level the density of states, per eV and atom and averaged over about 0.1 eV, is highest (1.39) at −1.35 eV. Within 1.5 eV of the Fermi level it is lowest (0.43) at +0.05 eV."]}, "run_times": {"this_property": ["Our DFT code, r²SCAN single point with density of states (11 atoms, 832 k-points, 5,400-point k-mesh for the density of states): 1.9 min on 16 vCPUs (AMD EPYC)."]}}